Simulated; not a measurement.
{"formula": "Bi2ZnB2O7", "space_group": "Pba2", "property": "the elastic constants, and the bulk, shear and Young's moduli, in a hybrid", "method": {"name": "small strains in a hybrid, starting from the crystal as relaxed in r²SCANh", "program": "dft", "run_in": "r²SCANh", "as_run": ["The DFT code strained the relaxed crystal in r²SCANh. Its stresses are corrected for a coarse k-mesh by runs of r²SCAN."], "in_general": "The crystal is strained slightly along each independent direction, in the hybrid that relaxed it and its own magnetic order. Each cell's atoms are relaxed on a coarse k-mesh, and r²SCAN's change of stress on a fine one corrects for that, except in a magnetic or correlated insulator, or where a strain nearly closes r²SCAN's gap. The moduli are Hill's means at 0 K. The DFT code relaxes the crystal and each strained cell's atoms, and gives the stresses. Our own scripts combine them and fit the constants."}, "notes": ["The DFT code strained the relaxed crystal in r²SCANh. Its stresses are corrected for a coarse k-mesh by runs of r²SCAN."], "values": {"bulk_modulus_in_GPa": 104, "shear_modulus_in_GPa": 51, "Young's_modulus_in_GPa": 131}, "structure": {"cell": {"a": 10.81, "b": 10.998, "c": 4.888}, "sites": [["Bi", "4c", 0.0158, 0.1877, 0.0021], ["Bi", "4c", 0.1805, 0.5335, 0], ["Zn", "4c", 0.2409, 0.2602, 0.5105], ["B", "4c", 0.0153, 0.6269, 0.4572], ["B", "4c", 0.1158, 0.9806, 0.496], ["O", "2a", 0, 0, 0.6203], ["O", "2b", 0, 0.5, 0.3681], ["O", "4c", 0.0218, 0.6417, 0.7531], ["O", "4c", 0.0856, 0.2981, 0.3327], ["O", "4c", 0.131, 0.6715, 0.3153], ["O", "4c", 0.1348, 0.0247, 0.2416], ["O", "4c", 0.198, 0.9161, 0.643], ["O", "4c", 0.1997, 0.1751, 0.8439]], "relaxed_in": "r²SCANh", "starting_structure": "a measured one from the Crystallography Open Database"}, "notes_on_the_results": {"notes": ["Elastic constants in GPa (atoms relaxed under strains of about 1%, x along a and y in the plane of a and b): C₁₁ = 176, C₁₂ = 65.2, C₁₃ = 73.4, C₂₂ = 135, C₂₃ = 88.7, C₃₃ = 184, C₄₄ = 60.7, C₅₅ = 59.3, C₆₆ = 50.3.", "A polycrystal, by Hill's mean: bulk modulus 104 GPa, shear modulus 50.7 GPa, Young's modulus 131 GPa, Poisson's ratio 0.29.", "Held at the hybrid's lattice and not its own, and with its atoms relaxed, r²SCAN gives a bulk modulus of 107 GPa and a shear modulus of 49.6 GPa."]}, "run_times": {"this_calculation": ["r²SCAN relaxation in a fixed cell for the elastic constants, 7 runs (48 atoms, 32 k-points): from 60 s to 1.9 min (both of those: 7 steps) on 16 vCPUs, summing to 9.8 min.", "r²SCANh relaxation in a fixed cell for the elastic constants, 6 runs (48 atoms, 4 k-points): from 37 s (5 steps) to 61 s (7 steps) on 16 vCPUs, summing to 4.9 min.", "r²SCAN single point for the elastic constants, 6 runs (48 atoms, 4 k-points): 13 to 16 s each on 4 vCPUs (AMD EPYC), summing to 85 s.", "r²SCAN single point for the elastic constants, 6 runs (48 atoms, 32 k-points): 14 to 42 s each on 16 vCPUs, summing to 2.1 min.", "Together these used 4.6 vCPU-hours."]}}